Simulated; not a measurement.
{"formula": "CaF2", "space_group": "Pnma", "property": "point defect", "of": {"defect": "O on F's site", "site": ["F", "4c", 0.479, 0.25, 0.8355]}, "method": {"name": "HSE06 supercell at one k-point, with the atoms held where r²SCAN left them after a search in PBEsol, and corrected for its size", "program": "VASP 6.6.1, with our DFT code for the band gap and the permittivities, and pydefect 0.10.1 for the correction", "known_error": "Only two deep acceptors' levels were checked, which were 0.06 and 0.13 eV deeper than measured."}, "notes": ["The remaining notes are on the crystal's structure and ground state.", "A real form can lie above another if it is made at high pressure or temperature. DFT can also misrank two forms, as r²SCAN puts rutile above anatase, and hcp Co above bcc.", "The gap of a halide in r²SCAN is typically 25 to 35% too narrow, by our tests."], "caution": "Some of these results are doubtful; see the notes after them.", "values": {"stable_charges": null, "transition_levels": null}, "structure": {"cell": {"a": 5.927, "b": 3.563, "c": 6.972}, "sites": [["Ca", "4c", 0.2492, 0.25, 0.111], ["F", "4c", 0.3573, 0.25, 0.426], ["F", "4c", 0.479, 0.25, 0.8355]], "relaxed_in": "r²SCAN", "starting_structure": "a calculated one from the Materials Project"}, "ground_state": {"method": "r²SCAN", "program": "our DFT code", "energy_above_hull_meV_per_atom": 35, "magnetic_order": "none"}, "notes_on_the_results": {"notes": ["Charges from +3 to −1 were calculated, in a supercell of 72 atoms whose images lie 9.8 Å apart. There, at one mean-value k-point, away from Γ, VASP relaxed 17 defect structures with PBEsol, and then, with r²SCAN, the best at each charge that the defect held. A relaxation stops, often at its first step in the second functional, once it is predicted to gain under 4 meV more in the first or 8 meV in the second, and that gain is counted. One that runs out of steps may have up to 50 meV left. The size correction (after Kumagai and Oba) uses a static permittivity of 10.0 to 11.6 by axis. Of two sites it is on the one that is lowest at a charge of −1, by 0.05 eV in PBEsol. Its other charges were started only there, and on another site its levels may differ.", "VASP then ran HSE06 on five of the defect's structures and on the perfect cell, with the atoms held. Those are the states that were stable in r²SCAN or might become so, and the hybrid hasn't tested any other charge. The valence-band top is the perfect cell's highest level, moved by r²SCAN's step from its k-point to the true top, and the gap of 10.0 eV is HSE06's by our DFT code.", "Its levels in HSE06 aren't settled, since not every run finished soundly.", "Counting from the valence-band top, the study from r²SCAN's energies, in the same gap, has (+2/+1) at 1.03 eV; (+1/0) at 1.71 eV; (0/−1) at 4.25 eV.", "These further numbers aren't settled. By HSE06's own states, at +2, +1, 0 and −1, (+2/+1) lies 0.80 eV above the valence-band top, (+1/0) lies 1.87 eV above the valence-band top and (0/−1) lies 4.34 eV above the valence-band top.", "The remaining notes are on the crystal's structure and ground state.", "The crystal lies 35 meV per atom above another structure of this formula, a measured one (COD 2300449) in space group Fm-3m."]}, "run_times": {"this_property": ["Our DFT code, r²SCAN single point (12 atoms, 60 k-points): 6 s on 4 vCPUs (AMD EPYC).", "Our DFT code, HSE06 single point (12 atoms, 32 k-points): 14 s on 16 vCPUs (AMD EPYC).", "Our DFT code, r²SCAN single point with band energies (12 atoms, 160 k-points, bands at 4 k-points): 9 s on 4 vCPUs (AMD EPYC).", "Our DFT code, r²SCAN DFPT Γ-point phonons, permittivity and Born charges with their ground state (12 atoms, 60 k-points, further k-points of its own for the field's response): 15 s on 16 vCPUs (AMD EPYC).", "pydefect, finite-size charge corrections, 21 runs: 2 to 4 s each on 4 vCPUs, summing to 51 s.", "Its runs, timed or not, include those on the perfect crystal, and the semilocal search for the defect's structures."]}}